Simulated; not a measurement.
{"formula": "Zr2GeAs3", "space_group": "P-4m2", "property": "plasma frequency and Fermi velocity", "method": {"name": "r²SCAN", "program": "The DFT code and BoltzTraP2 26.3.1", "known_error": "In our tests on 28 metals, its plasma frequencies missed the measured ones by 13% in the median and were mostly too high, most of all in the magnets Fe and FeSn, at 1.7 and 2.6 times the measured."}, "notes": ["BoltzTraP2 interpolated the bands from 2808 irreducible k-points. The sums over the Fermi surface are at 300 K, without spin–orbit coupling. The plasma frequency is Drude's, unscreened. All electrons are taken to have one mean free path λ, which isn't calculated. Correlations that make electrons heavier are left out."], "structure": {"cell": {"a": 3.717, "c": 8.277}, "sites": [["Zr", "2g", 0, 0.5, 0.2685], ["Ge", "1a", 0, 0, 0], ["As", "1b", 0.5, 0.5, 0], ["As", "2g", 0, 0.5, 0.6169]], "relaxed_in": "r²SCAN", "starting_structure": "a calculated one, made by putting other elements into a structure from the Materials Project or the Crystallography Open Database and relaxing it with the learned potential PET-OMat"}, "values": {"plasma_frequency_eV": 3.86, "rms_fermi_velocity_1e5_m_per_s": 6.03, "resistivity_times_mean_free_path_1e-16_ohm_m2": 22.2, "lowest_plasma_frequency_eV": 1.76, "highest_plasma_frequency_eV": 4.57, "resistivity_times_mean_free_path_along_best_axis_1e-16_ohm_m2": 16.2, "resistivity_times_mean_free_path_along_worst_axis_1e-16_ohm_m2": 81.3}, "ground_state": {"method": "r²SCAN", "program": "dft", "energy_above_hull_meV_per_atom": 29, "magnetic_order": "none"}, "notes_on_the_results": {"notes": ["The plasma frequency is 4.57 eV in the ab plane and 1.76 along c, with a root mean square of 3.86. On their own k-mesh, these sums have 0.30 states per eV and atom at the Fermi level.", "The resistivity times λ is 16.2 × 10⁻¹⁶ Ω m² in the ab plane and 81.3 along c, with a harmonic mean of 22.2."]}, "run_times": {"this_property": ["r²SCAN single point with band energies, 2 runs (6 atoms, 384 k-points): 15 s (bands at 75 k-points) and 17 s (bands at 180 k-points) on 4 vCPUs (AMD EPYC).", "r²SCAN single point with band energies, 7 runs (6 atoms, 384 k-points): from 7 s (bands at 320 k-points) to 40 s (bands at 2,808 k-points) on 16 vCPUs, summing to 1.7 min.", "BoltzTraP2, band interpolation and Boltzmann transport, 5 runs (6 atoms): from 6 s (3 bands, 75 irreducible k-points) to 68 s (4 bands, 2,808 irreducible k-points) on 4 vCPUs (AMD EPYC), summing to 97 s.", "Together these used 36 vCPU-minutes."]}}